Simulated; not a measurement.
{"formula": "La2MgSnC", "space_group": "P4/mmm", "property": "Mössbauer parameters", "of": {"nucleus": "119Sn"}, "method": {"name": "r²SCAN", "program": "dft", "known_error": "In our tests its isomer shifts missed 27 measured ones by 0.12 mm/s on average, and its splittings were typically a quarter off, and too large for tin(II)."}, "notes": ["The parameters are for atoms at rest. Velocities are for the γ ray of 23.87 keV. The splitting has the sign of eQVzz, for the excited level's tabulated quadrupole moment Q of −132 mb (Stone, IAEA, INDC(NDS)-0833, 2021).", "The isomer shift is against CaSnO₃ or SnO₂, from the density at the nucleus by a straight line that is fitted to the measured shifts of 27 sites. How well it ranks similar crystals hasn't been tested.", "Spin–orbit coupling is left out, which can move the gradients at and beside Sn. In our tests it moved some heavy elements' by next to nothing, and Bi's in Bi₂Se₃ by over half."], "values": {"sites": {"Sn": {"isomer_shift_mm_per_s": 1.89, "quadrupole_splitting_mm_per_s": 0.4, "Vzz_1e21_V_per_m2": -4.85, "asymmetry": 0, "Vzz_axis": "along c"}}}, "structure": {"cell": {"a": 5.3, "c": 4.475}, "sites": [["La", "2e", 0, 0.5, 0.5], ["Mg", "1a", 0, 0, 0], ["Sn", "1c", 0.5, 0.5, 0], ["C", "1b", 0, 0, 0.5]], "relaxed_in": "r²SCAN", "starting_structure": "a calculated one from the Alexandria database"}, "ground_state": {"method": "r²SCAN", "program": "dft", "energy_above_hull_meV_per_atom": 58, "magnetic_order": "none"}, "notes_on_the_results": {"notes": ["By Löwdin's projections, Sn's valence shell holds 1.44 s and 3.33 p electrons, of which the p orbital along the axis of Vzz holds 1.05 electrons, and the two across it 1.14 each on average. These counts move charge from anions to cations, so they compare only between sites with like neighbours, and to about 0.03 electron. In our tests an imbalance of under 0.2 electron followed the gradient poorly. In a few test crystals an s electron was worth about +3.6 mm/s of shift, and a p electron −0.4."]}, "run_times": {"this_property": ["r²SCAN single point with electric field gradients, 2 runs (5 atoms): 12 s (1,458 k-points) and 20 s (3,146 k-points) on 4 vCPUs (AMD EPYC).", "r²SCAN single point (5 atoms, 686 k-points): 8 s on 4 vCPUs (AMD EPYC).", "Together these used 2.7 vCPU-minutes."]}}